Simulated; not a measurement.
{"series": "Guests making the same hops into vacancies of amorphous W₃₉Si₂₃N₃₈, in which only the guest changes", "guest": "W", "host": "amorphous W₃₉Si₂₃N₃₈", "what": "One W atom on a site of W, hopping into a vacancy of that site's element beside it. A real glass needn't diffuse by vacancies, which can close up, above all when it's warm.", "method": "Plane-wave PAW DFT in our DFT code, in neutral cells at the host's own lattice, with a Gaussian smearing of 0.1 eV and no vibrational terms. r²SCAN relaxed the atoms to about 0.025 eV/Å, and ran climbing-image elastic bands to 0.06, at the one k-point (¼, ¼, ¼) and without the program's default test that a top has only one unstable direction. Its energies are single points with a search for lower electronic states, on a shifted 2×2×2 mesh, with a smooth cutoff centred on 510 eV, and are extrapolated to no smearing. PBEsol and RPBE have the same structures, scaled to the host's volume in that functional, with no relaxation or search of their own, so a very low barrier can come out negative. They start from r²SCAN's state, or for a foreign guest from V to Ni afresh, with a moment on it.", "search": "The learned potential PET-MAD-S 1.6 tried 24 random vacancies, each with up to three of its nearest like atoms. 21 stayed open at both ends of a hop with a barrier, and each took its easiest such hop. r²SCAN ran 12 of them for the host's own atom, and these are among those that it confirmed. So they aren't a fair sample of all its sites, and probably favour that atom over a guest. A guest starts from that atom's band. The potential also relaxed three bowed paths for it, and r²SCAN ran the lowest that went another way, if that was about as low. Other neighbours' hops, and the vacancy's way back round the guest, weren't tried.", "definitions": "The substitution energy is that of exchanging a host atom for the guest, with both elements as reservoirs. It and the binding count from any lower state to which the host relaxed once its atom was put back (host_settled_by_eV). A vacancy's formation energy is against its own element too. The binding is positive where the guest makes the vacancy cheaper to form. The barrier is the path's top over its start. The activation over the host's own atom is the guest's barrier, less that atom's on the same hop and less the binding. An element's reference is its crystal, relaxed in each functional: body-centred cubic W. A rate is (kT/h) exp(−barrier/kT), with that prefactor assumed, for a guest that is already at the start. It ignores the hop back, and so is no rate of diffusion. Neighbours lie within 0.45 Å of the sum of the two covalent radii. Charges and volumes are Bader's, and are null where the program warned of unstable basins at or beside the guest, and for Be, whose charges proved erratic. Moments are Hirshfeld's, and in a host that is otherwise no magnet a small one on the cell alone may be an artefact. atoms_near lists those within 3.6 Å of the guest, by their x, y and z from it in Å. band is at the one k-point, and gives each image's distance of the guest from its start in Å, and its energy in eV. Of the other bands, an unfinished one was usually stopped as too high, so its top is no saddle, and one to no well ends under 0.05 eV below its top. band's_warnings are the program's own codes. estimated_change_at_a_relaxed_volume_eV comes from the pressures and the bulk modulus, and isn't included in any value.", "lab_check": "This sort of host hasn't been checked. In metallic glasses, changes between guests in the main method's mean activation over the host's own atom missed those in measured activation energies of diffusion by 105% of their size.", "known_errors": "Sites differ, and one guest's barriers in one host scatter by a median 60% of their mean. A missed path leaves a barrier too high. Twice as many bowed paths from another seed moved 48 barriers by a mean of 0.000 eV (0.0% of their mean size). Going from the one k-point to the mesh moved 1309 barriers of voids and vacancies by a mean of 0.05 eV (5% of their mean size), and a 3×3×3 mesh then moved 16 voids' barriers by a mean of 0.02 eV (1% of their mean size). VASP's r²SCAN, on the same structures, differed from 23 barriers by a mean of 0.005 eV (0.5% of their mean size). The test of a top's order left 13 voids' barriers unchanged, 12 of them in metallic glasses. Three more, in trial cells of nitrides, gave no comparison, as the repeat found a lower start. No larger cell was tried.", "the_host": {"cells": "3 periodic cells with no surface, chosen from four or five for a low energy and no strong Bragg peak, though so small a cell can be partly ordered or demixed. Learned potentials quenched them from the melt (NEP89, under 1 GPa, at about 7 and 30 K/ps), with springs to keep hot anions from pairing. The learned PET-MAD-S 1.6 annealed each briefly and kept whichever of 330 or more local disturbances, swaps of unlike atoms among them, lowered it, and r²SCAN relaxed it to about zero stress. Such a glass can still settle further, and a deposited film can be more porous, less pure or crystalline.", "atoms_in_a_cell": {"N": 43, "Si": 26, "W": 43}, "in_r²SCAN_without_spin": {"density_g_cm3": 10.99, "one_cell's_rough_bulk_modulus_GPa": 190, "states_at_the_Fermi_level_per_eV_and_atom": 0.27, "mean_Bader_charges_e": {"N": -1.89, "Si": 1.61, "W": 0.91}}}, "over_the_hops": {"on_W_sites": {"barrier_eV": {"count": 4, "mean": {"r²SCAN": 1.47, "PBEsol": 1.43, "RPBE": 1.28}, "r²SCAN's_range": [0.93, 2.19], "r²SCAN's_standard_error": 0.26, "methods'_agreement_beyond_0.05_eV": {"on_each_member's_sign": {"agree": 4, "disagree": 0}, "on_each_pair's_order": {"agree": 5, "disagree": 1}}}}}, "hops": [{"hop": 1, "cell": 1, "between_sites_of": "W", "barrier_eV": {"r²SCAN": 1.34, "PBEsol": 1.42, "RPBE": 1.16}, "end_over_start_eV": {"r²SCAN": -0.84, "PBEsol": -0.6, "RPBE": -0.87}, "vacancy's_formation_energy_with_no_guest_eV": {"PBEsol": 0.91, "RPBE": 0.62}, "log10_of_the_hop's_rate_per_s": {"100 °C": {"r²SCAN": -5.2, "PBEsol": -6.2, "RPBE": -2.8, "spread": 3.4}, "400 °C": {"r²SCAN": 3.1, "PBEsol": 2.5, "RPBE": 4.5, "spread": 2.0}}, "in_r²SCAN": {"at_the_start": {"neighbours": {"N": {"count": 2, "shortest_Å": 2.0, "mean_Å": 2.01}, "Si": {"count": 2, "shortest_Å": 2.53, "mean_Å": 2.59}, "W": {"count": 6, "shortest_Å": 2.63, "mean_Å": 2.99}}, "charge_e": 1.01, "volume_Å³": 15.6, "moment_μB": 0.0, "atoms_near": "N -1.61 0.98 0.68; N 0.14 -1.83 -0.86; Si 2.23 1.15 0.33; W 1.75 -0.73 1.83; Si -0.67 0.93 -2.39; W -0.22 -2.64 1.01; W -2.47 -0.85 1.17; W 0.98 2.54 -1.45; W -0.64 -0.96 3.03; N -2.98 -0.99 -0.95; W -1.92 2.69 -0.21; N 0.82 0.64 3.21; N -1.06 -0.58 -3.19; N -2.09 1.90 -2.10"}, "at_the_top": {"neighbours": {"N": {"count": 1, "shortest_Å": 2.02, "mean_Å": 2.02}, "Si": {"count": 3, "shortest_Å": 2.51, "mean_Å": 2.7}, "W": {"count": 7, "shortest_Å": 2.72, "mean_Å": 3.04}}, "charge_e": 0.67, "volume_Å³": 17.7, "moment_μB": 0.0}, "moving_most_across_the_top": "the guest", "at_the_end": {"neighbours": {"N": {"count": 2, "shortest_Å": 2.05, "mean_Å": 2.05}, "Si": {"count": 2, "shortest_Å": 2.49, "mean_Å": 2.57}, "W": {"count": 10, "shortest_Å": 2.87, "mean_Å": 3.05}}, "charge_e": 0.83, "volume_Å³": 15.2, "moment_μB": 0.0}, "jump_Å": 2.08, "neighbours_left_behind": 3, "other_atoms_that_moved_over_1_Å": [], "band": [[0.0, 0.0], [0.0, 0.17], [0.3, 0.88], [0.6, 1.2], [1.0, 1.38], [1.4], [1.8, -0.13], [2.0, -0.6], [2.1, -0.83]], "moved_with_spin": false, "rise_in_the_cell's_pressure_from_start_to_top_GPa": 1.02, "estimated_change_at_a_relaxed_volume_eV": {"barrier": 0.04}}}, {"hop": 2, "cell": 1, "between_sites_of": "W", "barrier_eV": {"r²SCAN": 1.41, "PBEsol": 1.29, "RPBE": 1.21}, "end_over_start_eV": {"r²SCAN": -0.9, "PBEsol": -0.75, "RPBE": -0.97}, "log10_of_the_hop's_rate_per_s": {"100 °C": {"r²SCAN": -6.1, "PBEsol": -4.6, "RPBE": -3.4, "spread": 2.7}, "400 °C": {"r²SCAN": 2.6, "PBEsol": 3.5, "RPBE": 4.1, "spread": 1.5}}, "in_r²SCAN": {"at_the_start": {"neighbours": {"N": {"count": 3, "shortest_Å": 1.83, "mean_Å": 2.11}, "Si": {"count": 2, "shortest_Å": 2.63, "mean_Å": 2.87}, "W": {"count": 4, "shortest_Å": 2.57, "mean_Å": 2.88}}, "charge_e": 1.29, "volume_Å³": 14.8, "moment_μB": 0.0, "atoms_near": "N 1.66 0.70 0.35; N -1.49 1.46 -0.55; N 0.48 -2.25 0.41; W 0.49 -1.80 -1.76; Si -1.82 -0.22 1.88; W -0.47 1.01 -2.46; W 2.74 -0.64 -0.74; N -1.70 -2.14 -1.09; Si -1.12 -2.86 0.41; N -0.81 2.59 1.82; Si -1.28 3.04 0.19; N -1.90 -2.01 1.88; W -0.07 1.01 3.20; Si 2.10 -2.36 1.29; N -0.36 -0.85 -3.40; Si -3.15 1.13 -1.15"}, "at_the_top": {"neighbours": {"N": {"count": 2, "shortest_Å": 1.86, "mean_Å": 2.01}, "Si": {"count": 3, "shortest_Å": 2.68, "mean_Å": 2.83}, "W": {"count": 4, "shortest_Å": 2.74, "mean_Å": 2.93}}, "charge_e": 1.01, "volume_Å³": 17.2, "moment_μB": 0.0, "cell's_moment_μB": 0.4}, "moving_most_across_the_top": "the guest", "at_the_end": {"neighbours": {"N": {"count": 1, "shortest_Å": 1.97, "mean_Å": 1.97}, "Si": {"count": 4, "shortest_Å": 2.4, "mean_Å": 2.53}, "W": {"count": 5, "shortest_Å": 2.58, "mean_Å": 3.04}}, "charge_e": 0.56, "volume_Å³": 17.1, "moment_μB": 0.0}, "jump_Å": 2.91, "neighbours_left_behind": 6, "other_atoms_that_moved_over_1_Å": [], "band": [[0.0, 0.0], [0.1, 0.39], [0.8, 1.41], [1.3, 1.22], [1.4, 1.25], [1.7, 1.31], [2.5, -0.12], [2.8, -1.02], [2.9, -0.93]], "band's_warnings": ["neb_end_point"], "moved_with_spin": false, "rise_in_the_cell's_pressure_from_start_to_top_GPa": 0.24, "estimated_change_at_a_relaxed_volume_eV": {"barrier": 0.0}}}, {"hop": 3, "cell": 2, "between_sites_of": "W", "barrier_eV": {"r²SCAN": 0.93, "RPBE": 0.6}, "end_over_start_eV": {"r²SCAN": 0.55, "PBEsol": 0.4, "RPBE": 0.26}, "vacancy's_formation_energy_with_no_guest_eV": {"r²SCAN": 1.03, "PBEsol": 1.45, "RPBE": 1.05}, "log10_of_the_hop's_rate_per_s": {"100 °C": {"r²SCAN": 0.4, "PBEsol": 2.6, "RPBE": 4.8, "spread": 4.4}, "400 °C": {"r²SCAN": 6.2, "PBEsol": 7.4, "RPBE": 8.6, "spread": 2.4}}, "in_r²SCAN": {"at_the_start": {"neighbours": {"N": {"count": 2, "shortest_Å": 2.16, "mean_Å": 2.17}, "Si": {"count": 3, "shortest_Å": 2.45, "mean_Å": 2.53}, "W": {"count": 9, "shortest_Å": 2.74, "mean_Å": 3.14}}, "charge_e": 0.58, "volume_Å³": 16.3, "moment_μB": 0.0}, "at_the_top": {"neighbours": {"N": {"count": 2, "shortest_Å": 2.1, "mean_Å": 2.26}, "Si": {"count": 2, "shortest_Å": 2.53, "mean_Å": 2.66}, "W": {"count": 8, "shortest_Å": 2.65, "mean_Å": 3.06}}, "charge_e": 0.69, "volume_Å³": 16.5, "moment_μB": 0.0}, "moving_most_across_the_top": "the guest", "at_the_end": {"neighbours": {"N": {"count": 1, "shortest_Å": 1.98, "mean_Å": 1.98}, "Si": {"count": 2, "shortest_Å": 2.48, "mean_Å": 2.55}, "W": {"count": 9, "shortest_Å": 2.8, "mean_Å": 3.12}}, "charge_e": 0.6, "volume_Å³": 17.1, "moment_μB": 0.0}, "jump_Å": 2.26, "neighbours_left_behind": 8, "other_atoms_that_moved_over_1_Å": [], "band": [[0.0, 0.0], [0.3, 0.21], [0.5, 0.42], [0.6, 0.29], [0.8, 0.42], [1.2], [1.6, 0.59], [2.0, 0.67], [2.3, 0.56]], "moved_with_spin": false, "rise_in_the_cell's_pressure_from_start_to_top_GPa": 0.75, "estimated_change_at_a_relaxed_volume_eV": {"barrier": 0.01}}}, {"hop": 4, "cell": 3, "between_sites_of": "W", "barrier_eV": {"r²SCAN": 2.19, "PBEsol": 2.25, "RPBE": 2.16}, "end_over_start_eV": {"r²SCAN": 0.0, "PBEsol": -0.03, "RPBE": 0.18}, "log10_of_the_hop's_rate_per_s": {"100 °C": {"r²SCAN": -16.7, "PBEsol": -17.5, "RPBE": -16.3, "spread": 1.2}, "400 °C": {"r²SCAN": -3.3, "PBEsol": -3.7, "RPBE": -3.1, "spread": 0.6}}, "in_r²SCAN": {"at_the_start": {"neighbours": {"N": {"count": 2, "shortest_Å": 1.97, "mean_Å": 2.06}, "Si": {"count": 4, "shortest_Å": 2.44, "mean_Å": 2.8}, "W": {"count": 6, "shortest_Å": 2.71, "mean_Å": 2.95}}, "charge_e": 0.82, "volume_Å³": 15.2, "moment_μB": 0.0, "atoms_near": "N -0.73 0.16 1.82; N -1.29 -1.68 -0.34; Si 0.45 -2.35 -0.47; Si 1.66 0.88 -1.72; W 2.63 0.32 0.55; W -0.91 1.59 -2.01; W 0.85 1.11 2.58; W -2.44 -0.47 -1.56; Si -2.35 -0.38 1.91; Si 1.53 2.76 0.20; W -0.97 2.97 0.61; W 0.22 -1.46 -2.83; N -3.23 0.07 0.46; N 2.70 -1.81 1.39"}, "at_the_top": {"neighbours": {"N": {"count": 3, "shortest_Å": 1.94, "mean_Å": 2.13}, "Si": {"count": 3, "shortest_Å": 2.36, "mean_Å": 2.66}, "W": {"count": 3, "shortest_Å": 2.55, "mean_Å": 2.94}}, "charge_e": 1.09, "volume_Å³": 15.6, "moment_μB": 0.0, "atoms_near": "N -1.27 0.93 1.14; N 1.84 -0.79 0.49; Si -0.29 -1.78 -1.53; N -1.84 -0.95 -1.16; Si 0.61 0.81 -2.29; W 2.21 1.24 -0.28; W 0.34 1.83 1.95; Si -2.88 0.36 1.09; N -3.03 -1.34 1.05; N -0.62 -1.09 3.36; W 2.96 -0.24 2.02"}, "moving_most_across_the_top": "the guest", "at_the_end": {"neighbours": {"N": {"count": 4, "shortest_Å": 1.98, "mean_Å": 2.1}, "Si": {"count": 2, "shortest_Å": 2.55, "mean_Å": 2.73}, "W": {"count": 5, "shortest_Å": 2.72, "mean_Å": 2.94}}, "charge_e": 1.53, "volume_Å³": 13.4, "moment_μB": 0.0}, "jump_Å": 2.61, "neighbours_left_behind": 8, "other_atoms_that_moved_over_1_Å": [], "band": [[0.0, 0.0], [0.1, 0.1], [0.3, 0.32], [0.9, 0.38], [0.7, 0.92], [0.8, 1.43], [1.2, 2.09], [2.3, 0.67], [2.6, -0.02]], "moved_with_spin": false, "rise_in_the_cell's_pressure_from_start_to_top_GPa": 0.47, "estimated_change_at_a_relaxed_volume_eV": {"barrier": 0.0}}}], "run_times": ["r²SCAN relaxations and elastic bands in our DFT code, for a hop into a vacancy, 4 runs (111 atoms): 34 to 45 s each on one H200.", "searches for lower electronic states, and single points in r²SCAN, PBEsol and RPBE, in our DFT code, 6 runs (111 to 112 atoms): 32 to 93 s each on one H200.", "r²SCAN relaxation of an element's crystal in our DFT code (1 atoms): 9 s on 8 vCPUs (AMD EPYC).", "PBEsol relaxation of an element's crystal in our DFT code (1 atoms): 7 s on 8 vCPUs (AMD EPYC).", "RPBE relaxation of an element's crystal in our DFT code (1 atoms): 8 s on 8 vCPUs (AMD EPYC).", "searches for lower electronic states, and single points in r²SCAN, PBEsol and RPBE, in our DFT code (112 atoms): 30 s on one H100."]}